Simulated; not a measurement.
{"material": "amorphous Al₅₀Si₅₀ oxide", "family": "silicate glasses and oxynitrides", "design": {"base": "Si", "second": "Al", "second_percent": 50, "third": null, "third_percent": 0, "fourth": null, "fourth_percent": 0, "nitrogen": 0}, "nominal_atomic_percent": {"Al": 18.18, "O": 63.64, "Si": 18.18}, "method": "One cell of this glass, which learned potentials quenched from the melt and DFT then relaxed. One cell's values scatter about the glass's. Springs kept the hot anions from pairing. So fast a quench leaves more disorder than a real glass has, and the composition may really crystallise or unmix. VASP then calculated the cells in r²SCAN+rVV10 at one k-point, without spin. A cell counts as relaxed if no force is over 0.15 eV/Å. A learned potential proposes how the ions follow a strain or a field, and directions in which it slides are pinned. That can leave one cell's modulus a fifth too high. The moduli are Voigt's averages, an upper bound. Neighbours are counted within 1.32 times the cation's usual distance to its three nearest anions, and their means are over the cations. The mean bond length averages each kind of bond's median. The formation energy is from the elements' crystals and molecules, whose runs had their own cutoff and k-meshes, with no correction. The electrons' responses are plain r²SCAN's. The spectrum is of independent electrons on a finer mesh, with the empty bands raised by HSE06's shift. Tauc's line is fitted where α is 30,000 to 200,000 per cm, and no gap is given where it ends well below the cells' lowest transitions. The index is at 633 nm, from ε∞ in a finite field, with that spectrum's dispersion.", "check_against_measurements": {"summary": "Against measurements on dense films and bulk glasses of oxides and oxynitrides, this method's mean error, and its root-mean-square error in a change, were: density 1% low and 5% (45 cases); Young's modulus 18% low and 21% (29 cases); index 1% high and 3% (34 cases); dielectric constant κ 3% low and 37% (76 cases); Tauc gap 13% low and 23% (31 cases, and 1 with no value). Over amorphous materials of all sorts, they were 1% high and 2% for 50 bond lengths, and 1% high and 13% for 53 coordination numbers. No formation energy or thermal conductivity was compared.", "properties": {"density": {"bar": "met", "least_change_taken_as_resolved": "12%"}, "Young's modulus": {"bar": "missed, with an error in a change of 21% (23% among films), against a bar of 11% and 64% for predicting no change", "least_change_taken_as_resolved": "26%"}, "refractive index": {"bar": "missed, with an error in a change of 4.1% among films, against a bar of 3.5% and 19% for predicting no change", "least_change_taken_as_resolved": "7%"}, "dielectric constant κ": {"bar": "missed, with an error in a change of 37% (45% among films), against a bar of 15% and 90% for predicting no change", "least_change_taken_as_resolved": "45%"}, "Tauc gap": {"bar": "missed, with an error in a change of 23%, against a bar of 9% and 39% for predicting no change", "least_change_taken_as_resolved": "26%"}, "mean bond length": {"bar": "missed, with an error in a change of 2.7% among films, against a bar of 2% and 22% for predicting no change", "least_change_taken_as_resolved": "4%"}, "mean coordination number": {"bar": "missed, with an error in a change of 13% (15% among films), against a bar of 10% and 69% for predicting no change", "least_change_taken_as_resolved": "17%"}}}, "atoms_in_the_cell": {"Al": 18, "O": 63, "Si": 18}, "density_g_per_cm3": 2.493, "youngs_modulus_gpa": 87.542, "mean_coordination": 4.083, "mean_bond_length_angstrom": 1.697, "formation_energy_ev_per_atom": -3.049, "static_dielectric_constant": 4.994, "refractive_index": 1.533, "tauc_gap_ev": 6.404, "bulk_modulus_gpa": 60.832, "shear_modulus_gpa": 34.735, "electronic_dielectric_constant": 2.323, "hse06_gap_between_levels_at_gamma_ev": 6.034, "failures": [], "structure_from_the_learned_potential": {"cubic_cell_side_angstrom": 11.016, "positions_angstrom": {"Al": [[7.879, 7.129, 3.24], [6.829, 9.312, 10.469], [3.251, 7.321, 0.995], [6.08, 0.978, 0.891], [9.082, 8.297, 1.269], [6.622, 9.95, 2.458], [3.422, 5.382, 2.803], [4.513, 3.327, 5.089], [3.49, 5.804, 5.604], [6.573, 5.37, 4.814], [9.711, 3.546, 6.871], [9.13, 10.432, 9.652], [10.496, 2.369, 9.332], [2.703, 0.888, 4.973], [0.947, 6.914, 7.505], [0.961, 5.236, 5.116], [9.145, 8.071, 7.426], [0.364, 6.332, 2.292]], "O": [[5.427, 9.799, 7.404], [6.05, 1.672, 10.365], [6.611, 5.139, 6.518], [9.027, 7.369, 4.475], [4.14, 6.361, 10.913], [9.639, 4.006, 8.67], [7.825, 0.811, 4.575], [5.059, 5.964, 8.486], [1.923, 6.003, 6.433], [6.376, 7.052, 4.142], [4.152, 4.009, 2.092], [6.105, 7.884, 9.998], [3.633, 2.793, 10.113], [7.449, 0.621, 2.115], [10.614, 7.726, 1.661], [6.612, 5.413, 10.556], [0.516, 6.673, 4.116], [2.331, 2.371, 1.466], [7.923, 5.124, 3.684], [2.731, 0.502, 10.868], [3.528, 2.238, 4.023], [4.943, 4.893, 4.343], [3.384, 9.962, 8.918], [6.049, 10.181, 0.756], [8.776, 6.593, 8.234], [9.955, 0.239, 3.04], [7.415, 10.242, 9.07], [10.575, 7.574, 6.433], [1.763, 1.94, 6.022], [7.884, 9.036, 6.787], [3.036, 8.917, 0.423], [2.061, 6.18, 1.781], [10.346, 4.919, 2.519], [0.966, 0.028, 7.753], [4.833, 1.432, 1.955], [0.976, 2.52, 10.17], [7.975, 8.865, 2.577], [8.311, 2.913, 6.157], [4.502, 1.168, 8.215], [4.219, 7.063, 2.581], [9.584, 1.02, 9.86], [7.991, 6.766, 1.446], [9.324, 5.697, 10.618], [5.341, 9.328, 3.467], [5.719, 3.425, 8.479], [4.114, 4.371, 6.589], [0.996, 9.789, 10.049], [1.59, 0.165, 3.845], [10.032, 9.363, 8.47], [3.447, 10.886, 6.18], [4.043, 7.406, 5.16], [10.658, 2.177, 7.543], [5.869, 2.368, 5.452], [7.242, 0.667, 7.021], [9.001, 2.674, 3.159], [10.971, 9.214, 4.35], [1.521, 8.467, 7.843], [8.615, 9.287, 10.941], [2.501, 4.949, 4.28], [8.095, 4.136, 1.298], [10.647, 4.493, 5.823], [0.262, 6.083, 8.839], [10.613, 0.485, 5.551]], "Si": [[10.508, 7.764, 4.789], [0.55, 1.156, 6.68], [8.602, 1.121, 3.205], [5.438, 6.429, 10.001], [0.068, 10.807, 4.143], [2.353, 2.08, 10.866], [5.456, 4.709, 7.556], [6.976, 10.166, 7.461], [9.763, 5.627, 9.066], [3.707, 2.496, 2.323], [4.929, 7.832, 3.889], [4.966, 2.253, 9.326], [0.68, 9.639, 8.475], [8.921, 4.214, 2.712], [7.298, 1.739, 5.82], [4.098, 10.717, 7.642], [7.945, 5.47, 0.412], [2.602, 10.01, 10.359]]}}, "structure_relaxed_by_dft": {"cubic_cell_side_angstrom": 11.002, "positions_angstrom": {"Al": [[7.873, 7.129, 3.242], [6.825, 9.295, 10.456], [3.246, 7.314, 1.012], [6.07, 0.964, 0.883], [9.076, 8.297, 1.273], [6.617, 9.946, 2.469], [3.442, 5.366, 2.811], [4.501, 3.322, 5.078], [3.485, 5.798, 5.606], [6.566, 5.361, 4.796], [9.688, 3.549, 6.861], [9.123, 10.418, 9.637], [10.475, 2.383, 9.315], [2.702, 0.884, 4.957], [0.953, 6.907, 7.501], [0.962, 5.22, 5.114], [9.135, 8.066, 7.411], [0.375, 6.323, 2.298]], "O": [[5.419, 9.776, 7.388], [6.047, 1.651, 10.339], [6.597, 5.136, 6.5], [9.02, 7.353, 4.475], [4.122, 6.361, 10.898], [9.614, 4.006, 8.659], [7.805, 0.796, 4.567], [5.049, 5.957, 8.472], [1.922, 5.987, 6.432], [6.367, 7.039, 4.131], [4.165, 3.997, 2.081], [6.105, 7.87, 9.979], [3.633, 2.798, 10.095], [7.437, 0.629, 2.108], [10.6, 7.71, 1.671], [6.591, 5.402, 10.554], [0.528, 6.662, 4.118], [2.321, 2.374, 1.464], [7.918, 5.117, 3.678], [2.728, 0.514, 10.848], [3.525, 2.234, 4.01], [4.931, 4.89, 4.328], [3.386, 9.941, 8.917], [6.049, 10.155, 0.763], [8.752, 6.589, 8.215], [9.939, 0.231, 3.027], [7.411, 10.216, 9.054], [10.57, 7.561, 6.432], [1.77, 1.941, 6.009], [7.888, 9.039, 6.758], [3.031, 8.913, 0.445], [2.07, 6.166, 1.794], [10.349, 4.907, 2.521], [0.96, 0.037, 7.748], [4.818, 1.409, 1.943], [0.969, 2.536, 10.151], [7.971, 8.862, 2.58], [8.298, 2.907, 6.139], [4.488, 1.162, 8.198], [4.222, 7.055, 2.583], [9.575, 1.023, 9.836], [7.973, 6.765, 1.451], [9.302, 5.702, 10.605], [5.337, 9.328, 3.48], [5.718, 3.415, 8.462], [4.106, 4.356, 6.578], [0.995, 9.777, 10.041], [1.592, 0.164, 3.828], [10.021, 9.345, 8.458], [3.434, 10.862, 6.167], [4.034, 7.398, 5.161], [10.646, 2.191, 7.53], [5.849, 2.356, 5.44], [7.225, 0.672, 7.021], [8.997, 2.668, 3.169], [10.962, 9.202, 4.352], [1.532, 8.46, 7.832], [8.609, 9.276, 10.925], [2.501, 4.93, 4.281], [8.09, 4.127, 1.299], [10.619, 4.498, 5.812], [0.253, 6.084, 8.83], [10.598, 0.497, 5.536]], "Si": [[10.502, 7.751, 4.789], [0.549, 1.164, 6.671], [8.591, 1.117, 3.202], [5.423, 6.421, 9.989], [0.068, 10.793, 4.132], [2.346, 2.092, 10.845], [5.449, 4.7, 7.545], [6.967, 10.152, 7.446], [9.738, 5.626, 9.054], [3.704, 2.487, 2.315], [4.923, 7.829, 3.892], [4.96, 2.244, 9.307], [0.683, 9.629, 8.465], [8.919, 4.205, 2.714], [7.281, 1.732, 5.811], [4.088, 10.692, 7.631], [7.928, 5.466, 0.419], [2.601, 10.002, 10.358]]}}, "run_times": ["melt and quench on the learned potential PET-MAD-S 1.6, 6 runs (99 atoms): 3,460 to 7,322 s each on 4 vCPUs (AMD EPYC, Intel Xeon).", "r²SCAN+rVV10 relaxation in VASP, 6 runs (99 atoms): 212 to 810 s each on 16 vCPUs (AMD EPYC, Intel Xeon).", "r²SCAN response to a field in VASP, 4 runs (99 atoms): 563 to 975 s each on 16 vCPUs (AMD EPYC, Intel Xeon).", "r²SCAN+rVV10 force constants in VASP, 4 runs (99 atoms): 363 to 552 s each on 16 vCPUs (AMD EPYC, Intel Xeon).", "r²SCAN+rVV10 elastic constants in VASP, 6 runs (99 atoms): 612 to 950 s each on 16 vCPUs (AMD EPYC, Intel Xeon).", "HSE06 levels in VASP, 4 runs (99 atoms): 80 to 132 s each on 16 vCPUs (AMD EPYC, Intel Xeon).", "r²SCAN optical spectrum in VASP, 4 runs (99 atoms): 340 to 632 s each on 16 vCPUs (AMD EPYC, Intel Xeon)."]}